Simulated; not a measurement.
{"material": "HfO2 with Y on 6.25% of the cation sites and Nb on 6.25% of the cation sites, stress-free", "series": ["Fluorite oxides with 2 Y on cation sites and 2 Nb on cation sites, in a cell of 32 formula units, stress-free: the host changes", "HfO2 with 2 X on cation sites and 2 Nb on cation sites, in a cell of 32 formula units, stress-free: the element X changes", "HfO2 with n Y on cation sites and n Nb on cation sites, in a cell of 32 formula units, stress-free: the number n changes", "HfO2 with 2 Y on cation sites and 2 X on cation sites, in a cell of 32 formula units, stress-free: the element X changes"], "method": "Plane-wave PAW DFT in our DFT code, with static nuclei, in a neutral periodic cell of 32 formula units, Hf28Y2Nb2O64. Structures were searched with the learned potential PET-MAD, which also proposed the steps, and relaxed on r²SCAN+rVV10's forces at the k-point (¼, ¼, ¼). Values in r²SCAN, PBEsol and LDA are each relaxed again in that functional, on its own lattice, and HSE06's are single points on the r²SCAN+rVV10 structures. Energies, gaps and charges are taken on four k-points that include Γ, after a search for lower electronic states, which also tries spin in the main method, and in the others if the gap is narrow. A gap is between the last filled and the first empty level there, a defect's included. The smooth cutoff is centred at 570 eV, or 510 eV in HSE06. The cell's edges are free and its angles held. The polar phase's long axis is a, its polar and spacer layers alternate along b, and its polar axis is c. Space groups are those of the pure oxides. The starting state was tested for a plateau by relaxing its atoms further, towards 0.001 eV/Å, and then its cell if they moved, and any fall of over 0.5 meV per formula unit was kept. The reversed states and any minimum on a route weren't tested so. The cations are in one fixed quasi-random arrangement. Coordinations are Hoppe's effective ones, with their weighted bond lengths. The dopants' and vacancies' sites aren't searched again in the reversed state, so it can differ in energy. Uniform reversal is a climbing elastic band on which the rows of anions along c are held in step, as is the ions' net shift along a and b. The atoms are otherwise free. A barrier is its top over the starting state. That top wasn't tested for a second unstable direction, so a lower way may lie beside it. The polarisation is half the charge that a reversal moves along c, by Berry phases. Those phases, and the images' and the reversed state's energies, are at (¼, ¼, ¼). The steepest slope is the field along c at which the band's own path would run downhill throughout. Nothing is relaxed in a field, so it only estimates the intrinsic coercive field. Real films switch by nuclei and moving walls, at lower fields. The free path holds no atoms, and its barrier depends on the cell's size. It was searched with PET-MAD, on which its way between the saddles rests. The other methods have only the saddle that is highest in the main one.", "known_errors": ["The checks against measurements give mean differences, for r²SCAN+rVV10 unless another method is named. Our marks were set beforehand. A value's is in brackets, and changes between compositions or stresses have to be within 50% of their size, with 80% going the right way.", "The polarisation by the tetragonal route, against spontaneous ones inferred from Y-doped HfO2 films: 12% off on 3 values (mark 20%). This met our marks.", "That polarisation, against √3 times the remanent one of (111) HfO2 films with Ce, Y or Zr: 2.1 times as large on 5 values (mark 20%); the changes are 46% off; 2 of 2 go the right way. This missed our marks. A remanent value counts only the part of a film that is polar and switches.", "The steepest slope of a uniform reversal's energy against its polarisation, on the route where it's least, against the coercive fields along c of (111) HfO2 films with Ce, Y or Zr: 7.7 times as large on 5 values (mark 50%). This missed our marks. Films switch by nuclei and moving walls.", "Barriers have no measured values. Other dopants weren't checked, nor the effects of vacancies or strain.", "VASP's r²SCAN+rVV10 differs by 4% on 22 barriers (of 74 meV per formula unit on average).", "In undoped crystals, on 24 barriers (of 106 meV per formula unit on average), the differences from the RPA are 5% for r²SCAN+rVV10, 7% for r²SCAN, 5% for PBEsol, 9% for LDA and 12% for HSE06.", "The free path is searched twice, the second time harder, and the lower sound one is kept. ", "Our DFT code warns that the Berry phases' mesh is coarse, but 2×2×4 k-points changed 15 polarisations by 0.3% at most.", "Another quasi-random arrangement of the dopants changed 48 uniform barriers by 11% on average, and 37 meV per formula unit at most."], "starting_state": {"r²SCAN+rVV10": {"a_b_c_A": [5.24, 5.03, 5.056], "volume_per_cation_site_A3": 33.32, "by_element": {"Y": {"coordination": 6.8, "bond_A": 2.256, "bader_charge_e": 2.25}, "Hf": {"coordination": 6.7, "bond_A": 2.131, "bader_charge_e": 2.73}, "Nb": {"coordination": 6.5, "bond_A": 2.045, "bader_charge_e": 2.88}, "O": {"coordination": 3.4, "bond_A": 2.128, "bader_charge_e": -1.35}}, "mean_anion_shifts_from_fluorite_A": {"tetragonal_along_a": 0.352, "polar_along_c": 0.285, "antipolar_along_c": 0.282}}, "gap_eV": {"r²SCAN+rVV10": 3.55, "HSE06": 4.66}}, "uniform_reversal": {"by the tetragonal structure": {"motion": "The threefold oxygens go back through their fluorite sites, and the same layers end polar.", "barrier_meV_per_formula_unit": {"r²SCAN+rVV10": 66.7, "r²SCAN": 63.7, "PBEsol": 62.8, "LDA": 60.2, "HSE06": 58.9}, "polarisation_uC_per_cm2": {"r²SCAN+rVV10": 53.8, "r²SCAN": 51.6, "PBEsol": 54.1, "LDA": 56.6}, "steepest_slope_as_a_field_there_and_back_MV_per_cm": {"r²SCAN+rVV10": [17.3, 16.6], "r²SCAN": [17.1, 15.9], "PBEsol": [16.9, 16.7], "LDA": [15.5, 16.4]}, "reversed_state's_energy_meV_per_formula_unit": {"r²SCAN+rVV10": -3.1, "r²SCAN": -3.0, "PBEsol": -2.9, "LDA": -3.0}, "r²SCAN+rVV10": {"tetragonal_minimum": "yes", "anions'_mean_travel_against_the_cations_A": 0.571, "effective_charge_of_an_anion_over_that_travel_e": -1.96, "images": {"charge_switched_uC_per_cm2": [0.0, 7.1, 14.3, 22.1, 30.4, 42.0, 54.3, 65.9, 76.6, 85.5, 93.4, 100.6, 107.6], "energy_meV_per_formula_unit": [0.0, 11.1, 35.8, 58.7, 66.6, 58.7, 51.4, 56.8, 62.3, 53.8, 31.1, 7.4, -3.1], "largest_force_left_eV_per_A": 0.03}}, "top": {"r²SCAN+rVV10": {"a_b_c_A": [5.222, 5.071, 5.066], "volume_per_cation_site_A3": 33.53, "by_element": {"Y": {"coordination": 7.2, "bond_A": 2.288, "bader_charge_e": 2.26}, "Hf": {"coordination": 6.3, "bond_A": 2.123, "bader_charge_e": 2.74}, "Nb": {"coordination": 4.8, "bond_A": 1.955, "bader_charge_e": 2.85}, "O": {"coordination": 3.1, "bond_A": 2.117, "bader_charge_e": -1.36}}, "mean_anion_shifts_from_fluorite_A": {"tetragonal_along_a": 0.303, "polar_along_c": 0.116, "antipolar_along_c": 0.09}}, "gap_eV": {"r²SCAN+rVV10": 3.72, "HSE06": 4.83}}}, "with the layers changing roles": {"motion": "The spacer layers turn polar as the polar ones turn into spacers. Halfway is the Pbcn structure, or the tetragonal one where the antipolar shift vanishes.", "barrier_meV_per_formula_unit": {"r²SCAN+rVV10": 81.5, "r²SCAN": 54.0, "PBEsol": 79.5, "LDA": 125.9, "HSE06": 40.8}, "HSE06_along_the_band": {"about": "The r²SCAN+rVV10 top is image 4, where the start is 0. HSE06 was run on each inner image whose r²SCAN+rVV10 energy over the start is positive and exceeds 80% of HSE06's at that top, and its highest counts as its top. Its own path wasn't relaxed.", "energy_by_image_meV_per_formula_unit": {"2": 28.2, "3": 40.8, "4": 35.7, "5": 13.1, "6": -5.7, "7": 11.8, "8": 34.8, "9": 39.9, "10": 27.8}}, "another_way": "In r²SCAN+rVV10 this band keeps an antipolar shift halfway, as the Pbcn structure does. A second band to the same state, begun by the tetragonal structure, has a barrier of 66.5 meV per formula unit. So this route's other values aren't for the lowest way to that state.", "polarisation_uC_per_cm2": {"r²SCAN+rVV10": 53.8, "r²SCAN": 51.6, "PBEsol": 54.1, "LDA": 56.6}, "steepest_slope_as_a_field_there_and_back_MV_per_cm": {"r²SCAN+rVV10": [14.9, 15.0], "r²SCAN": [15.0, 15.9], "PBEsol": [14.3, 14.4], "LDA": [18.9, 19.2]}, "reversed_state's_energy_meV_per_formula_unit": {"r²SCAN+rVV10": -1.4, "r²SCAN": -1.5, "PBEsol": -1.4, "LDA": -1.3}, "antipolar_shift_near_halfway_A": {"r²SCAN+rVV10": 0.39, "r²SCAN": 0.4, "PBEsol": 0.39, "LDA": 0.38}, "r²SCAN+rVV10": {"anions'_mean_travel_against_the_cations_A": 0.572, "effective_charge_of_an_anion_over_that_travel_e": -1.96, "images": {"charge_switched_uC_per_cm2": [0.0, 10.4, 21.7, 31.9, 40.8, 49.1, 53.8, 58.7, 66.9, 75.6, 85.9, 97.3, 107.7], "energy_meV_per_formula_unit": [0.0, 14.6, 48.4, 73.6, 81.6, 73.4, 64.8, 72.3, 80.3, 72.8, 48.1, 13.5, -1.4], "largest_force_left_eV_per_A": 0.04}}, "top": {"r²SCAN+rVV10": {"a_b_c_A": [5.529, 5.004, 5.129], "volume_per_cation_site_A3": 35.47, "by_element": {"Y": {"coordination": 6.1, "bond_A": 2.243, "bader_charge_e": 2.26}, "Hf": {"coordination": 5.8, "bond_A": 2.085, "bader_charge_e": 2.73}, "Nb": {"coordination": 5.4, "bond_A": 1.98, "bader_charge_e": 2.89}, "O": {"coordination": 2.9, "bond_A": 2.083, "bader_charge_e": -1.36}}, "mean_anion_shifts_from_fluorite_A": {"tetragonal_along_a": 0.487, "polar_along_c": 0.078, "antipolar_along_c": 0.316}}, "gap_eV": {"r²SCAN+rVV10": 3.97, "HSE06": 5.09}}}, "across the cation planes": {"motion": "The threefold oxygens go on through a plane of cations, by the Pbcm structure. That moves charge the opposite way to the other two routes.", "barrier_meV_per_formula_unit": {"r²SCAN+rVV10": 156.2, "r²SCAN": 169.0, "PBEsol": 157.8, "LDA": 155.3, "HSE06": 185.7}, "polarisation_uC_per_cm2": {"r²SCAN+rVV10": 67.7, "r²SCAN": 69.2, "PBEsol": 67.5, "LDA": 67.1}, "steepest_slope_as_a_field_there_and_back_MV_per_cm": {"r²SCAN+rVV10": [17.2, 17.0], "r²SCAN": [18.2, 18.0], "PBEsol": [18.2, 18.0], "LDA": [18.3, 18.2]}, "reversed_state's_energy_meV_per_formula_unit": {"r²SCAN+rVV10": 1.2, "r²SCAN": 1.3, "PBEsol": 1.0, "LDA": 0.9}, "r²SCAN+rVV10": {"anions'_mean_travel_against_the_cations_A": 0.692, "effective_charge_of_an_anion_over_that_travel_e": -2.03, "images": {"charge_switched_uC_per_cm2": [0.0, 8.1, 19.0, 33.0, 49.4, 67.4, 85.2, 101.6, 115.8, 127.1, 135.3], "energy_meV_per_formula_unit": [0.0, 10.0, 42.9, 92.5, 137.8, 156.0, 138.5, 95.0, 45.7, 11.6, 1.2], "largest_force_left_eV_per_A": 0.05}}, "top": {"r²SCAN+rVV10": {"a_b_c_A": [5.263, 4.983, 4.962], "volume_per_cation_site_A3": 32.54, "by_element": {"Y": {"coordination": 6.6, "bond_A": 2.265, "bader_charge_e": 2.24}, "Hf": {"coordination": 6.2, "bond_A": 2.117, "bader_charge_e": 2.72}, "Nb": {"coordination": 5.7, "bond_A": 1.997, "bader_charge_e": 2.86}, "O": {"coordination": 3.0, "bond_A": 2.101, "bader_charge_e": -1.35}}, "mean_anion_shifts_from_fluorite_A": {"tetragonal_along_a": 0.368, "polar_along_c": 0.619, "antipolar_along_c": 0.619}}, "gap_eV": {"r²SCAN+rVV10": 3.72, "HSE06": 4.72}}}}, "easiest_uniform_route": {"r²SCAN+rVV10": "with the layers changing roles or by the tetragonal structure (within 2 meV)", "r²SCAN": "with the layers changing roles", "note": "r²SCAN+rVV10 counts the second band with the layers changing roles. The other methods have only the first bands."}, "lowest_free_path_found": {"search": "PET-MAD relaxed 14 paths, towards 3 reversed states. The one that was kept, by its r²SCAN+rVV10 top, began as the route across the cation planes, taken by single rows of oxygen. It has 3 high summits in PET-MAD, of which r²SCAN+rVV10 refined 1. No path began from the second, lower band with the layers changing roles, which might have led to a lower one.", "barrier_meV_per_formula_unit": {"r²SCAN+rVV10": 57.0, "PBEsol": 55.6, "LDA": 55.1}, "PET-MAD": {"deepest_well_on_the_way_under_both_polar_states_meV_per_formula_unit": 14}, "r²SCAN+rVV10": {"barrier_eV_per_cell": 1.82, "barrier_over_the_lowest_uniform_one": 0.86, "rows_of_oxygen_at_the_top": {"under a fifth of the way": 0, "on their way": 2, "over four fifths of the way": 6}}, "top": {"r²SCAN+rVV10": {"a_b_c_A": [5.231, 5.006, 5.052], "volume_per_cation_site_A3": 33.07, "by_element": {"Y": {"coordination": 6.7, "bond_A": 2.257, "bader_charge_e": 2.24}, "Hf": {"coordination": 6.7, "bond_A": 2.13, "bader_charge_e": 2.73}, "Nb": {"coordination": 6.5, "bond_A": 2.044, "bader_charge_e": 2.88}, "O": {"coordination": 3.3, "bond_A": 2.124, "bader_charge_e": -1.35}}, "mean_anion_shifts_from_fluorite_A": {"tetragonal_along_a": 0.316, "polar_along_c": 0.826, "antipolar_along_c": 0.823}}, "gap_eV": {"r²SCAN+rVV10": 3.54, "HSE06": 4.63}}}, "changes": {"from": "HfO2, stress-free", "the barrier to uniform reversal by the tetragonal structure, in meV per formula unit": {"r²SCAN+rVV10": -18.9, "r²SCAN": -20.9, "PBEsol": -17.0, "LDA": -18.7, "HSE06": -21.3, "methods_agree_on_the_sign": "yes"}, "the barrier to uniform reversal with the layers changing roles, in meV per formula unit": {"r²SCAN+rVV10": -11.3, "r²SCAN": -11.5, "PBEsol": -10.8, "LDA": -8.7, "HSE06": -11.2, "methods_agree_on_the_sign": "yes"}, "the barrier to uniform reversal across the cation planes, in meV per formula unit": {"r²SCAN+rVV10": -11.5, "r²SCAN": -13.0, "PBEsol": -12.7, "LDA": -10.9, "HSE06": -14.4, "methods_agree_on_the_sign": "yes"}, "the barrier on the lowest free path found, in meV per formula unit": {"r²SCAN+rVV10": -3.9, "PBEsol": -4.4, "LDA": -4.6, "HSE06": -5.0, "methods_agree_on_the_sign": "yes"}, "the polarisation that reverses by the tetragonal structure, in μC/cm²": {"r²SCAN+rVV10": -0.1, "r²SCAN": -0.6, "PBEsol": -0.3, "LDA": -0.3, "methods_agree_on_the_sign": "too close to tell"}, "the polarisation that reverses across the cation planes, in μC/cm²": {"r²SCAN+rVV10": -0.5, "r²SCAN": -0.1, "PBEsol": -0.2, "LDA": -0.3, "methods_agree_on_the_sign": "too close to tell"}}, "r²SCAN+rVV10_structure_at_the_top_by_the_tetragonal_structure": {"cell_A": [[10.444, 0.0, 0.0], [0.0, 10.141, 0.0], [0.0, 0.0, 10.132]], "fractional_positions": {"Y": "0.0068 0.9997 0.0182; 0.5090 0.4959 0.5206", "Hf": "0.0092 0.0083 0.5105; 0.9942 0.2468 0.2600; 0.0010 0.2447 0.7578; 0.0019 0.5001 0.0090; 0.0070 0.5026 0.5051; 0.9885 0.7527 0.2650; 0.9874 0.7478 0.7573; 0.2526 0.9958 0.2562; 0.2429 0.0022 0.7608; 0.2526 0.2451 0.0129; 0.2587 0.2488 0.5137; 0.2350 0.5107 0.7612; 0.2570 0.7480 0.0128; 0.2554 0.7508 0.5055; 0.5076 0.0056 0.0108; 0.5009 0.0011 0.5097; 0.4927 0.2494 0.2641; 0.4871 0.2490 0.7688; 0.5105 0.5088 0.0117; 0.5056 0.7466 0.2584; 0.7385 0.0115 0.2600; 0.7484 0.0024 0.7651; 0.7581 0.2482 0.0063; 0.7544 0.2415 0.5159; 0.7438 0.4995 0.2628; 0.7547 0.4923 0.7576; 0.7629 0.7522 0.0099; 0.7551 0.7432 0.5087", "Nb": "0.2436 0.5066 0.2601; 0.4943 0.7454 0.7602", "O": "0.1476 0.1281 0.1507; 0.1012 0.1502 0.4009; 0.1477 0.1319 0.6430; 0.1124 0.1438 0.8921; 0.0867 0.3810 0.1501; 0.1681 0.3991 0.4010; 0.0964 0.3849 0.6464; 0.1624 0.3921 0.9059; 0.1569 0.6126 0.1305; 0.1041 0.6357 0.3801; 0.1442 0.6354 0.6308; 0.0978 0.6328 0.8844; 0.1110 0.8638 0.1588; 0.1607 0.8970 0.4098; 0.0820 0.8921 0.6604; 0.1678 0.8833 0.9024; 0.3948 0.1245 0.1385; 0.3491 0.1029 0.3947; 0.3975 0.1257 0.6379; 0.3554 0.1100 0.8913; 0.3261 0.3647 0.1763; 0.4111 0.3386 0.4200; 0.3437 0.3710 0.6701; 0.4159 0.3493 0.9321; 0.3987 0.6194 0.1449; 0.3456 0.6070 0.3878; 0.3922 0.6349 0.6488; 0.3521 0.6085 0.8955; 0.3550 0.8721 0.1379; 0.4095 0.8532 0.3977; 0.3366 0.8749 0.6420; 0.4166 0.8560 0.8934; 0.6411 0.1388 0.1324; 0.5989 0.1265 0.3818; 0.6487 0.1109 0.6274; 0.6064 0.1381 0.8843; 0.5782 0.3993 0.1693; 0.6653 0.3783 0.4040; 0.6078 0.3666 0.6687; 0.6631 0.4035 0.9185; 0.6514 0.6339 0.1347; 0.6101 0.6359 0.3856; 0.6496 0.6280 0.6464; 0.5955 0.6505 0.8895; 0.5942 0.8934 0.1597; 0.6604 0.8899 0.4110; 0.5781 0.8762 0.6627; 0.6628 0.8999 0.9161; 0.8838 0.1302 0.1449; 0.8532 0.1145 0.3941; 0.8982 0.1147 0.6426; 0.8556 0.1236 0.8851; 0.8388 0.3784 0.1372; 0.9112 0.3701 0.3906; 0.8518 0.3629 0.6404; 0.9084 0.3687 0.8880; 0.9040 0.6285 0.1329; 0.8550 0.6179 0.3853; 0.8974 0.6132 0.6350; 0.8475 0.6159 0.8875; 0.8445 0.8709 0.1599; 0.9126 0.8589 0.4162; 0.8277 0.8545 0.6608; 0.9041 0.8573 0.9001"}}, "run_times": ["tighter r²SCAN+rVV10 relaxations of the phases in our DFT code, 15 runs (96 atoms): 58 to 1,171 s each on 8 vCPUs (AMD EPYC, Intel Xeon).", "one route's r²SCAN+rVV10 relaxations and elastic bands in our DFT code, with starts and steps from PET-MAD, 4 runs (96 atoms): 612 to 1,121 s each on 8 vCPUs (AMD EPYC).", "a search for paths with PET-MAD, and its r²SCAN+rVV10 saddles in our DFT code, 2 runs (96 atoms): 810 to 1,518 s each on 16 vCPUs (AMD EPYC).", "r²SCAN+rVV10 single points in our DFT code, with a search for lower electronic states and Bader charges (96 atoms): 1,163 s on 16 vCPUs (AMD EPYC).", "the phases, bands and saddle relaxed again in r²SCAN, in our DFT code, with steps from PET-MAD (96 atoms): 2,370 s on 8 vCPUs (AMD EPYC).", "tighter r²SCAN relaxations of the phases in our DFT code (96 atoms): 373 s on 8 vCPUs (AMD EPYC).", "r²SCAN single points in our DFT code, with a search for lower electronic states (96 atoms): 681 s on 16 vCPUs (AMD EPYC).", "the phases, bands and saddle relaxed again in PBEsol, in our DFT code, with steps from PET-MAD (96 atoms): 1,815 s on 8 vCPUs (AMD EPYC).", "tighter PBEsol relaxations of the phases in our DFT code (96 atoms): 236 s on 8 vCPUs (AMD EPYC).", "PBEsol single points in our DFT code, with a search for lower electronic states (96 atoms): 144 s on 16 vCPUs (AMD EPYC).", "the phases, bands and saddle relaxed again in LDA, in our DFT code, with steps from PET-MAD (96 atoms): 2,201 s on 8 vCPUs (AMD EPYC).", "tighter LDA relaxations of the phases in our DFT code (96 atoms): 1,062 s on 8 vCPUs (Intel Xeon).", "LDA single points in our DFT code, with a search for lower electronic states (96 atoms): 164 s on 16 vCPUs (AMD EPYC).", "HSE06 single points in our DFT code, with a search for lower electronic states (96 atoms): 98 s on one H200.", "r²SCAN+rVV10 single points in our DFT code, with a search for lower electronic states and Berry phases (96 atoms): 1,641 s on 16 vCPUs (AMD EPYC).", "r²SCAN single points in our DFT code, with a search for lower electronic states and Berry phases (96 atoms): 1,539 s on 16 vCPUs (Intel Xeon).", "PBEsol single points in our DFT code, with a search for lower electronic states and Berry phases (96 atoms): 378 s on 16 vCPUs (AMD EPYC).", "LDA single points in our DFT code, with a search for lower electronic states and Berry phases (96 atoms): 334 s on 16 vCPUs (AMD EPYC).", "r²SCAN+rVV10 single points in our DFT code, with a search for lower electronic states, 3 runs (96 atoms): 107 to 231 s each on 16 vCPUs (AMD EPYC).", "HSE06 single points in our DFT code, with a search for lower electronic states (96 atoms): 87 s on one H100."]}